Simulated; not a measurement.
{"formula": "Fe2NiB2", "space_group": "P4/mbm", "property": "electric field gradients and quadrupole couplings", "method": {"name": "r²SCAN", "program": "our DFT code", "known_error": "In our tests on 74 crystals, none a known magnet or with a U, 83 quadrupole couplings lay typically 10% from the measured ones, but small ones can be far off, and in four salts with nearly degenerate d orbitals Fe's Mössbauer splittings were mostly 1.6 to 3 times too large."}, "notes": ["The gradients are for atoms at rest. Vzz is the tensor's principal value of largest size. A coupling is the size of eQVzz/h, for the isotope's tabulated quadrupole moment Q (Stone, IAEA, INDC(NDS)-0833, 2021).", "The gradient at Ni is less sure than the known error says. In our repeats of gradients over 0.3 × 10²¹ V/m² that passed our other checks, our DFT code's and VASP's sizes differed by over a quarter at 17 of 48 sites of Ni and 12 of 44 of Ir, against 4% of all others.", "The gradients are those of the magnetic state, whose order, uneven filling of the orbitals or slight distortion can give a site a gradient or an asymmetry that the structure's symmetry forbids. Where it makes a site's atoms differ, the largest is given. An NQR line leaves out the hyperfine field of that order, which would split it.", "The remaining notes are on the crystal's structure and ground state.", "r²SCAN puts the magnetic metals Cr, Fe and Co too low in energy beside many of their compounds, so one that has been made can seem unstable, most of all where that element is among its competing phases.", "r²SCAN can give a metal moments that are too large, or that the real one lacks, and can choose the wrong order."], "caution": "Some of these results are doubtful; see the notes after them.", "values": {"sites": {"Fe": {"Vzz_1e21_V_per_m2": 0.18, "asymmetry": 0.96}, "Ni": {"Vzz_1e21_V_per_m2": -2.62, "asymmetry": 0.0, "isotope": "61Ni", "quadrupole_coupling_size_MHz": 10.3, "highest_NQR_line_MHz": 5.13}, "B": {"Vzz_1e21_V_per_m2": -0.27, "asymmetry": 0.31, "Vzz_axis": "at right angles to c (towards a neighbouring B)", "isotope": "11B", "quadrupole_coupling_size_MHz": 0.267, "highest_NQR_line_MHz": 0.136}}}, "structure": {"cell": {"a": 5.38, "c": 2.972}, "sites": [["Fe", "4g", 0.1738, 0.6738, 0], ["Ni", "2b", 0, 0, 0.5], ["B", "4h", 0.3824, 0.8824, 0.5]], "relaxed_in": "r²SCAN", "starting_structure": "a calculated one from the Alexandria database"}, "ground_state": {"method": "r²SCAN", "program": "our DFT code", "energy_above_hull_meV_per_atom": 40, "magnetic_order": "ferromagnetic"}, "notes_on_the_results": {"notes": ["By Löwdin's projections, B's p orbital along the axis of Vzz holds 0.94 electrons, and the two across it 0.97 each on average. These counts move charge from anions to cations, so they compare only between sites with like neighbours, and to about 0.03 electron. In our tests an imbalance of under 0.2 electron followed the gradient poorly.", "At Fe and Ni, a coarser mesh of k-points may change the gradient by up to a quarter, or by 0.04 × 10²¹ V/m² where it is small.", "Where the asymmetry is near 1, Vzz's sign and axis say little."]}, "run_times": {"this_property": ["Our DFT code, r²SCAN single point with electric field gradients, 2 runs (10 atoms, spin-polarised): 27 s (2,156 k-points) and 65 s (4,536 k-points) on 16 vCPUs (AMD EPYC).", "Our DFT code, r²SCAN single point (10 atoms, 1,176 k-points, spin-polarised): 22 s on 16 vCPUs (Intel Xeon).", "Together these used 30 vCPU-minutes."]}}